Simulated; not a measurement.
{"formula": "K2SrMgBi2", "space_group": "Pmc2_1", "property": "orbital make-up of the electronic states", "method": {"name": "r²SCAN+rVV10, with Löwdin's projections of the states", "program": "our DFT code", "known_error": "In our tests on 61 crystals, our DFT code and VASP agreed within 0.05 eV on a centre and 1 point on a share nine times in ten, but another choice of orbitals often changes a share by 10 to 60% of itself, and typically moves a centre by 0.1 eV, or by 0.3 for an early metal's d and 0.7 for a metal's p."}, "notes": ["Our DFT code projects the states on free atoms' orbitals, made orthogonal by Löwdin's method, and our own script averages over energy, so counts and shares are approximate.", "A shell's centre is the mean energy of the middle 80% of its filled states, over all its element's atoms, and its marks are the means around their 10% and 90% points. Its count includes its share of the bonds, so a formally empty shell has one too.", "Energies are from the valence-band top, and states are counted down to −17 eV. A shell may have gaps between its marks, so its centre is a mean and needn't be a level. Weight in a distant band can pull a mark far out, and the centre too.", "The shares of the highest filled and the lowest empty state are means over any states that are degenerate with them. Those within 0.3 eV can differ, since a flatter band nearby can outweigh that state.", "The empty d shell of Sr is projected on for the shares, and not for the counts.", "The d shell of Sr is wide enough to take in part of the neighbours' states, so its weight in the filled states can be too high.", "These states are calculated without spin–orbit coupling, which would split Bi 6p, and could mix or swap the make-up of the band edges.", "The remaining notes are on the crystal's structure and ground state.", "The ground state's two gaps alone don't show whether spin–orbit coupling has inverted the bands.", "Without spin–orbit coupling, the gap in r²SCAN+rVV10 of a compound of Pb, Bi or Po can be far wider than the real one, as it is in PbTe and Bi₂Te₃.", "With spin–orbit coupling a gap in r²SCAN+rVV10 is usually too narrow, unless the bands are inverted, so it needn't be nearer the real one than the gap without."], "caution": "Some of these results are doubtful; see the notes after them.", "values": {"filled_shells": {"K 3p": {"electrons_per_atom": 6.0, "centre_eV": -15.08, "lower_mark_eV": -15.4, "upper_mark_eV": -14.8}, "Bi 6s": {"electrons_per_atom": 1.8, "centre_eV": -9.94, "lower_mark_eV": -10.2, "upper_mark_eV": -9.3}, "Bi 6p": {"electrons_per_atom": 4.9, "centre_eV": -1.32, "lower_mark_eV": -2.8, "upper_mark_eV": -0.5}}, "shares_within_0.3_eV_of_the_valence_band_top_percent": {"Bi 6p": 89, "Sr 4d": 7, "the rest": 5}, "shares_within_0.3_eV_of_the_conduction_band_bottom_percent": {"Bi 6s": 21, "Bi 6p": 13, "Sr 4d": 6, "the rest": 60}, "shares_of_the_highest_filled_state_percent": {"Bi 6p": 91, "Sr 4d": 6, "the rest": 3}, "shares_of_the_lowest_empty_state_percent": {"Bi 6s": 25, "Bi 6p": 4, "Sr 4d": 4, "the rest": 67}}, "structure": {"cell": {"a": 5.075, "b": 9.964, "c": 8.317}, "sites": [["K", "2a", 0, 0.1603, 0], ["K", "2b", 0.5, 0.0769, 0.3111], ["Sr", "2a", 0, 0.4541, 0.337], ["Mg", "2b", 0.5, 0.3248, 0.6816], ["Bi", "2a", 0, 0.1865, 0.5889], ["Bi", "2b", 0.5, 0.3901, 0.0501]], "relaxed_in": "r²SCAN+rVV10", "starting_structure": "a calculated one, made by putting other elements into a structure from the Materials Project or the Crystallography Open Database and relaxing it with the learned potential PET-OMat"}, "ground_state": {"method": "r²SCAN+rVV10", "program": "our DFT code", "energy_above_hull_meV_per_atom": 1, "magnetic_order": "none"}, "notes_on_the_results": {"notes": ["The highest energy at which K 3p holds most of the states is −14.80 eV, and the next band begins 4.40 eV above that.", "At the conduction-band bottom the band is so light that few k-points lie near it, so the shares within 0.3 eV of it may be off by 10 points.", "The rest of the states lies in shells that aren't named, such as most elements' outer s, or in no orbital, as between the atoms. At the conduction-band bottom it is so large that the named shells are a poor description. Most metals' empty p shells aren't projected on, so their neighbours' counts and shares take in part of that weight."]}, "run_times": {"this_property": ["Our DFT code, r²SCAN+rVV10 single point with density of states, 2 runs (12 atoms, 72 k-points, 462-point k-mesh for the density of states): 73 to 99 s each on 16 vCPUs (Intel Xeon).", "Of these, the runs added for the analysis of the shells (methods run: r²SCAN+rVV10) used 26 vCPU-minutes.", "Of these, the runs added for the analysis of the band edges (methods run: r²SCAN+rVV10) used 19 vCPU-minutes.", "A calculation may also rest on runs that weren't added for it."]}}